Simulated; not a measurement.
{"formula": "Ta2PdS6", "space_group": "C2/m", "property": "point defect", "of": {"defect": "P on S's site", "site": ["S", "4i", 0.0128, 0, 0.241]}, "method": {"name": "HSE06 supercell at one k-point, with the atoms held where r²SCAN+rVV10 left them after a search in PBEsol, and corrected for its size", "program": "VASP 6.6.1, with our DFT code for the band gap and the permittivities, and pydefect 0.10.1 for the correction", "known_error": "Only two deep acceptors' levels were checked, which were 0.06 and 0.13 eV deeper than measured; those tests had no host whose gap r²SCAN closes."}, "notes": ["This method can miss carriers that trap themselves on low-spin Co in its oxides, so it may miss one on Pd here, and a shallow level may in truth be deep.", "A shallow level's depth isn't the hybrid's own, since the model takes its mass and permittivity from the study in r²SCAN.", "The values leave out spin–orbit coupling."], "caution": "Some of these results are doubtful; see the notes after them.", "structure": {"cell": {"a": 11.893, "b": 3.278, "c": 9.992, "beta": 115.71}, "sites": [["Pd", "2a", 0, 0, 0], ["Ta", "4i", 0.3151, 0, 0.7059], ["S", "4i", 0.0128, 0, 0.241], ["S", "4i", 0.2172, 0, 0.1277], ["S", "4i", 0.3397, 0, 0.4592]], "relaxed_in": "r²SCAN+rVV10", "starting_structure": "a measured one from the Crystallography Open Database"}, "values": {"host_band_gap_eV": 0.3, "stable_charges": [0, -1], "transition_levels": [{"charges": "0/-1", "above_valence_band_eV": 0.01, "below_conduction_band_eV": 0.29, "kind": "shallow acceptor"}]}, "ground_state": {"method": "r²SCAN+rVV10", "program": "our DFT code", "energy_above_hull_meV_per_atom": 0, "magnetic_order": "none"}, "notes_on_the_results": {"notes": ["Charges from +1 to −1 were calculated, in a supercell of 54 atoms whose images lie 9.8 Å apart. There, at one mean-value k-point, away from Γ, VASP relaxed eleven defect structures with PBEsol, and then, with r²SCAN+rVV10, the best at each charge that the defect held. A relaxation stops, often at its first step in the second functional, once it is predicted to gain under 4 meV more in the first or 8 meV in the second, and that gain is counted. One that runs out of steps may have up to 50 meV left. The size correction (after Kumagai and Oba) uses a static permittivity of 6 to 62 by axis, from our DFT code's perturbation theory with r²SCAN. That functional gives this crystal next to no gap, so the permittivity is a rough one, from a coarse k-mesh that avoids the points of high symmetry, and with the response to a field in HSE06. Of three sites it is on the one that is lowest at a charge of −1, by 0.10 and 0.26 eV in PBEsol. Its other charges were started only there, and on another site its levels may differ.", "VASP then ran HSE06 on three of the defect's structures and on the perfect cell, with the atoms held. Those are the states that were stable in r²SCAN or might become so, and the hybrid hasn't tested any other charge. The valence-band top is the perfect cell's highest level, moved by r²SCAN's step from its k-point to the true top, and the gap of 0.3 eV is HSE06's by our DFT code.", "As the Fermi level rises through the gap, the defect's charge goes from 0 to −1. (0/−1) is shallow: no deeper state of its hole was found, and a hydrogen-like model with a calculated band mass of 0.26 free-electron masses binds it by roughly 0.011 eV. No positive state was found to be stable in the gap (though the crossing (+1/−1) lies only 0.01 eV inside the valence band).", "Counting from the valence-band top, the study from r²SCAN+rVV10's energies, in the same gap, has (0/−1) at 0.04 eV.", "At a charge of −1, it has 1 Pd at 2.36 Å and 2 Ta at 2.51 to 2.56 Å, where S had 1 Pd at 2.35 Å and 2 Ta at 2.49 Å.", "With so narrow a gap in r²SCAN the bands are far from parabolic, so the band mass is rough, and so is a shallow level's depth. Only the nearest neighbours are listed, so longer bonds may be left out.", "In r²SCAN+rVV10 the crystal's bands meet or nearly do, so its step to the valence-band top is rough.", "The remaining notes are on the crystal's structure and ground state.", "The ground state's bands, in r²SCAN+rVV10, touch or overlap only slightly, and that functional can close a real gap."]}, "run_times": {"this_property": ["Our DFT code, r²SCAN single point (9 atoms, 54 k-points): 6 s on 4 vCPUs (AMD EPYC).", "Our DFT code, r²SCAN single point (9 atoms, 525 k-points): 9 s on 16 vCPUs (AMD EPYC).", "Our DFT code, r²SCAN single point with band energies, 3 runs (9 atoms, 288 k-points): from 7 s (bands at 63 k-points) to 29 s (bands at 1,215 k-points) on 16 vCPUs, summing to 50 s.", "Our DFT code, r²SCAN single point with band energies (9 atoms, 288 k-points, bands at 25 k-points): 15 s on 4 vCPUs (AMD EPYC).", "Our DFT code, HSE06 single point with band energies, 3 runs (9 atoms, 108 k-points): from 2.1 min (bands at 6 k-points) to 2.4 min (bands at 11 k-points) on 16 vCPUs (AMD EPYC), summing to 6.8 min.", "Our DFT code, HSE06 single point (9 atoms, 108 k-points): 93 s on 16 vCPUs (AMD EPYC).", "Our DFT code, r²SCAN single point with band energies (9 atoms, 108 k-points, bands at 4 k-points): 9 s on 4 vCPUs (AMD EPYC).", "Our DFT code, r²SCAN DFPT permittivity and Born charges with their ground state, stopped by an error (9 atoms, 54 k-points): 70 s on 16 vCPUs (AMD EPYC).", "Our DFT code, HSE06 DFPT permittivity and Born charges with their ground state (9 atoms, 54 k-points): 29 min on 16 vCPUs (AMD EPYC).", "Our DFT code, r²SCAN DFPT Γ-point phonons with their ground state (9 atoms, 54 k-points): 3.5 min on 16 vCPUs (AMD EPYC).", "pydefect, finite-size charge corrections, 12 runs: 2 to 3 s each on 4 vCPUs (AMD EPYC), summing to 27 s.", "Its runs, timed or not, include those on the perfect crystal, and the semilocal search for the defect's structures."]}}